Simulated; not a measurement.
{"formula": "CsEuZnO3", "space_group": "Cmcm", "property": "orbital make-up of the electronic states", "method": {"name": "r²SCAN, with Löwdin's projections of the states", "program": "our DFT code", "known_error": "In our tests on 61 crystals, our DFT code and VASP agreed within 0.05 eV on a centre and 1 point on a share nine times in ten, but another choice of orbitals often changes a share by 10 to 60% of itself, and typically moves a centre by 0.1 eV, or by 0.3 for an early metal's d and 0.7 for a metal's p."}, "notes": ["Our DFT code projects the states on free atoms' orbitals, made orthogonal by Löwdin's method, and our own script averages over energy, so counts and shares are approximate.", "A shell's centre is the mean energy of the middle 80% of its filled states, over all its element's atoms, and its marks are the means around their 10% and 90% points. Its count includes its share of the bonds, so a formally empty shell has one too.", "What a shell has below the lowest energy that is counted, as in the 2s bands of N, O and F, is left out, so its count can be short.", "In our tests against measurement (in arXiv:1505.05245 and arXiv:2007.11150), r²SCAN put the d states of Zn and Cd 1.6 to 3.2 eV too high.", "Energies are from the valence-band top, and states are counted down to −12 eV, or −17 for Cs 5p and Zn 3d. A shell may have gaps between its marks, so its centre is a mean and needn't be a level. Weight in a distant band can pull a mark far out, and the centre too.", "The shares of the highest filled and the lowest empty state are means over any states that are degenerate with them. Those within 0.3 eV can differ, since a flatter band nearby can outweigh that state.", "The rest of the states lies in shells that aren't named, such as most elements' outer s, or in no orbital, as between the atoms. Most metals' empty p shells aren't projected on, so their neighbours' counts and shares take in part of that weight.", "The empty d shell of Cs isn't projected on, so the other atoms' shares take in part of that weight.", "The d shell of Eu is wide enough to take in part of the neighbours' states, so its weight in the filled states can be too high.", "These states are calculated without spin–orbit coupling, which would split Cs 5p and Eu 4f.", "The remaining notes are on the crystal's structure and ground state.", "r²SCAN puts Eu's filled 4f levels too high, which narrows the gap of a compound of divalent Eu or closes it, and its volume can be 5% too small. It also binds trivalent Eu too weakly, by about 0.6 eV for each Eu atom beyond its usual error, in our test against measurement.", "Beside the open 4f shell of trivalent Ce, Eu or Yb, the gap in r²SCAN usually opens at the 4f levels, and was 4 to 8 times too narrow in our tests on five oxides.", "r²SCAN can choose the wrong magnetic order, or give one to a crystal that really has none."], "caution": "The crystal's structure or ground state is in some doubt; see the notes after the results.", "structure": {"cell": {"a": 3.621, "b": 13.175, "c": 9.45}, "sites": [["Cs", "4c", 0, 0.2684, 0.25], ["Eu", "4a", 0, 0, 0], ["Zn", "4c", 0, 0.5429, 0.25], ["O", "4c", 0, 0.9652, 0.25], ["O", "8f", 0, 0.3982, 0.5648]], "relaxed_in": "r²SCAN", "starting_structure": "a calculated one, made by putting other elements into a structure from the Materials Project or the Crystallography Open Database and relaxing it with the learned potential PET-OMat"}, "values": {"filled_shells": {"Cs 5p": {"electrons_per_atom": 5.9, "centre_eV": -8.29, "lower_mark_eV": -9.0, "upper_mark_eV": -7.5}, "Eu 5d": {"electrons_per_atom": 1.3, "centre_eV": -3.23, "lower_mark_eV": -6.1, "upper_mark_eV": -1.9}, "Eu 4f": {"electrons_per_atom": 6.3, "centre_eV": -1.06, "lower_mark_eV": -2.0, "upper_mark_eV": -0.4}, "Zn 3d": {"electrons_per_atom": 9.9, "centre_eV": -5.83, "lower_mark_eV": -6.1, "upper_mark_eV": -3.8}, "O 2p": {"electrons_per_atom": 5.1, "centre_eV": -2.37, "lower_mark_eV": -4.7, "upper_mark_eV": -1.1}}, "shares_within_0.3_eV_of_the_valence_band_top_percent": {"Eu 4f": 61, "O 2p": 34, "Zn 3d": 2, "Eu 5d": 1, "the rest": 2}, "shares_within_0.3_eV_of_the_conduction_band_bottom_percent": {"Eu 4f": 79, "O 2p": 19, "the rest": 2}, "shares_of_the_highest_filled_state_percent": {"Eu 4f": 54, "O 2p": 43, "Zn 3d": 1, "the rest": 2}, "shares_of_the_lowest_empty_state_percent": {"Eu 4f": 84, "O 2p": 13, "the rest": 2}, "other_spins_edge_below_the_valence_band_top_eV": 1.02, "other_spins_edge_above_the_conduction_band_bottom_eV": 2.19, "top_and_bottom_have_opposite_spins": false}, "ground_state": {"method": "r²SCAN", "program": "our DFT code", "energy_above_hull_meV_per_atom": 17, "magnetic_order": "ferromagnetic", "kind_of_order_is_decided_in_this_method": false}, "notes_on_the_results": {"notes": ["The highest energy at which Cs 5p holds most of the states is −7.37 eV, and the next band begins 1.15 eV above that.", "The remaining notes are on the crystal's structure and ground state.", "Its Eu has a moment of about 6 μB, which marks it as trivalent, or nearly so. The real trivalent ion has no moment in its ground state, since its orbital moment, which is left out here, cancels its spin. r²SCAN also puts its one empty majority-spin 4f level at or just above the Fermi level, which closes any real gap or makes it far too narrow.", "The magnetic order is undecided, since the lowest states are too close to rank with confidence."]}, "run_times": {"this_property": ["Our DFT code, r²SCAN single point with density of states (12 atoms, 243 k-points, 1,536-point k-mesh for the density of states, spin-polarised): 2.4 min on 16 vCPUs (Intel Xeon)."]}}